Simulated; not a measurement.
{"formula": "Hf3Ni2Rh2As4", "space_group": "Pm", "property": "orbital make-up of the electronic states", "method": {"name": "r²SCAN, with Löwdin's projections of the states", "program": "our DFT code", "known_error": "In our tests on 61 crystals, our DFT code and VASP agreed within 0.05 eV on a centre and 1 point on a share nine times in ten, but another choice of orbitals often changes a share by 10 to 60% of itself, and typically moves a centre by 0.1 eV, or by 0.3 for an early metal's d and 0.7 for a metal's p."}, "notes": ["Our DFT code projects the states on free atoms' orbitals, made orthogonal by Löwdin's method, and our own script averages over energy, so counts and shares are approximate.", "A shell's centre is the mean energy of the middle 80% of its filled states, over all its element's atoms, and its marks are the means around their 10% and 90% points. Its count includes its share of the bonds, so a formally empty shell has one too.", "Energies are from the Fermi level, and states are counted down to −12 eV, or −17 for Hf 5d, As 4s and As 4p. A shell may have gaps between its marks, so its centre is a mean and needn't be a level. Weight in a distant band can pull a mark far out, and the centre too.", "Densities of states are of both spins, and are converged to about 5%, except beside narrow peaks and in dips. Those at the Fermi level are averaged over about 0.1 eV, so beside a steep edge they take in its tail.", "The rest of the states lies in shells that aren't named, such as most elements' outer s, or in no orbital, as between the atoms. Most metals' empty p shells aren't projected on, so their neighbours' counts and shares take in part of that weight.", "These states are calculated without spin–orbit coupling, which would split Hf 5d."], "structure": {"cell": {"a": 6.44, "b": 3.838, "c": 7.356, "beta": 90.11}, "sites": [["Hf", "1a", 0, 0, 0], ["Hf", "1a", 0.4781, 0, 0.8543], ["Hf", "1b", 0.5479, 0.5, 0.4873], ["Ni", "1a", 0.3971, 0, 0.2283], ["Ni", "1b", 0.656, 0.5, 0.1156], ["Rh", "1a", 0.8557, 0, 0.6134], ["Rh", "1b", 0.1896, 0.5, 0.7457], ["As", "1a", 0.2387, 0, 0.5255], ["As", "1a", 0.7683, 0, 0.2893], ["As", "1b", 0.2756, 0.5, 0.0853], ["As", "1b", 0.7807, 0.5, 0.8099]], "relaxed_in": "r²SCAN", "starting_structure": "a calculated one from the Open Quantum Materials Database"}, "values": {"filled_shells": {"Hf 5d": {"electrons_per_atom": 3.1, "centre_eV": -3.05, "lower_mark_eV": null, "upper_mark_eV": -0.5}, "Ni 3d": {"electrons_per_atom": 8.9, "centre_eV": -2.18, "lower_mark_eV": -4.0, "upper_mark_eV": -0.9}, "Rh 4d": {"electrons_per_atom": 8.3, "centre_eV": -2.82, "lower_mark_eV": -5.1, "upper_mark_eV": -0.9}, "As 4s": {"electrons_per_atom": 1.5, "centre_eV": -12.1, "lower_mark_eV": -13.0, "upper_mark_eV": -7.8}, "As 4p": {"electrons_per_atom": 3.7, "centre_eV": -4.32, "lower_mark_eV": -6.4, "upper_mark_eV": -1.1}}, "states_at_the_fermi_level_per_eV_per_atom": 0.55, "mean_states_per_eV_per_atom_in_ranges_from_the_fermi_level": {"−1.5 to 0 eV": 0.71, "−0.3 to 0 eV": 0.73, "0 to 0.3 eV": 0.35, "0 to 1.5 eV": 0.36}, "shares_at_the_fermi_level_percent": {"Rh 4d": 28, "Hf 5d": 28, "As 4p": 19, "Ni 3d": 19, "As 4s": 1, "the rest": 5}, "states_at_the_fermi_level_per_eV_per_atom_of_its_element": {"Hf 5d": 0.57, "Ni 3d": 0.56, "Rh 4d": 0.85, "As 4s": 0.019, "As 4p": 0.29}}, "ground_state": {"method": "r²SCAN", "program": "our DFT code", "energy_above_hull_meV_per_atom": 54, "magnetic_order": "none"}, "notes_on_the_results": {"notes": ["Part of Hf 5d lies far down, among the s bands, which pull its lower mark down to −8.3 eV, so that isn't given as a value.", "Within 1.5 eV of the Fermi level the density of states, per eV and atom and averaged over about 0.1 eV, is highest (1.33) at the lower end of that range. Within 1.5 eV of the Fermi level it is lowest (0.18) at +0.65 eV."]}, "run_times": {"this_property": ["Our DFT code, r²SCAN single point with density of states (11 atoms, 270 k-points, 1,530-point k-mesh for the density of states): 97 s on 16 vCPUs (AMD EPYC)."]}}